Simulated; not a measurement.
{"formula": "V3P", "space_group": "I-4", "property": "plasma frequency and Fermi velocity", "method": {"name": "r²SCAN", "program": "The DFT code and BoltzTraP2 26.3.1", "known_error": "In our tests on 28 metals, its plasma frequencies missed the measured ones by 13% in the median and were mostly too high, most of all in the magnets Fe and FeSn, at 1.7 and 2.6 times the measured."}, "notes": ["BoltzTraP2 interpolated the bands from 390 irreducible k-points. The sums over the Fermi surface are at 300 K, without spin–orbit coupling. The plasma frequency is Drude's, unscreened. All electrons are taken to have one mean free path λ, which isn't calculated. Correlations that make electrons heavier are left out."], "values": {"plasma_frequency_eV": 1.68, "rms_fermi_velocity_1e5_m_per_s": 1.36, "resistivity_times_mean_free_path_1e-16_ohm_m2": 25.7, "lowest_plasma_frequency_eV": 1.59, "highest_plasma_frequency_eV": 1.83, "resistivity_times_mean_free_path_along_best_axis_1e-16_ohm_m2": 23.4, "resistivity_times_mean_free_path_along_worst_axis_1e-16_ohm_m2": 27.0}, "structure": {"cell": {"a": 9.307, "c": 4.702}, "sites": [["V", "8g", 0.0127, 0.1454, 0.2393], ["V", "8g", 0.0813, 0.5935, 0.012], ["V", "8g", 0.1941, 0.7183, 0.4934], ["P", "8g", 0.0246, 0.21, 0.7386]], "relaxed_in": "r²SCAN", "starting_structure": "a calculated one from the Alexandria database"}, "ground_state": {"method": "r²SCAN", "program": "dft", "energy_above_hull_meV_per_atom": 16, "magnetic_order": "none"}, "notes_on_the_results": {"notes": ["The plasma frequency is 1.59 eV in the ab plane and 1.83 along c, with a root mean square of 1.68. On their own k-mesh, these sums have 0.74 states per eV and atom at the Fermi level.", "The resistivity times λ is 27.0 × 10⁻¹⁶ Ω m² in the ab plane and 23.4 along c, with a harmonic mean of 25.7.", "The remaining notes are on the crystal's structure and ground state.", "The crystal lies 16 meV per atom above another structure of this formula, one from the Materials Project in space group P4_2/n."]}, "run_times": {"this_property": ["r²SCAN single point with band energies, 5 runs (16 atoms, 320 k-points): from 15 s (bands at 56 k-points) to 71 s (bands at 320 k-points) on 16 vCPUs (Intel Xeon), summing to 4.0 min.", "BoltzTraP2, band interpolation and Boltzmann transport, 3 runs (16 atoms, 9 bands): from 5 s (56 irreducible k-points) to 6 s (390 irreducible k-points) on 4 vCPUs (AMD EPYC), summing to 16 s.", "Together these used 65 vCPU-minutes."]}}